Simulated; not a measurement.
{"formula": "AgAlO2", "space_group": "P6_3/mmc", "property": "vacancy", "of": {"defect": "O vacancy", "charge": 0}, "method": {"name": "r²SCAN supercell, relaxed in a fixed cell", "program": "dft", "known_error": "In 25 pure metals the vacancy's energy was 0.3 eV from the measured one on average and up to 1.1 eV off, and O's in twelve oxides 0.8 eV and up to 1.9; no alloy or metallic compound was checked, and of magnetic compounds only two oxides, whose O vacancies were 0.3 and 0.9 eV too high."}, "notes": ["It is in a supercell of 96 atoms that repeats every 10.0 Å.", "In the compound the chemical potential of O is at most its element's, and wherever it is lower, the vacancy costs less by as much.", "Only the neutral defect was calculated, though in a crystal with a gap a charged one may cost less.", "The remaining notes are on the crystal's structure and ground state.", "r²SCAN puts Cu's and Ag's filled d levels too high, so such a compound's gap is typically 0.8 to 1.5 eV too narrow, and can close."], "structure": {"cell": {"a": 2.88, "c": 12.26}, "sites": [["Ag", "2c", "1/3", "2/3", 0.25], ["Al", "2a", 0, 0, 0], ["O", "4f", "1/3", "2/3", 0.0779]], "relaxed_in": "r²SCAN", "starting_structure": "a measured one from the Crystallography Open Database"}, "values": {"formation_energy_with_its_atom_put_in_its_element_eV": 5.04, "the_same_with_no_atom_moved_eV": 5.81, "element_as": "O₂ molecules", "change_of_net_moment_muB": 0.0}, "ground_state": {"method": "r²SCAN", "program": "dft", "energy_above_hull_meV_per_atom": 0, "magnetic_order": "none"}, "notes_on_the_results": {"notes": ["Relaxing moves the nearest atoms: 3 Al by 0.09 Å outwards on average; 1 Ag by 0.54 Å inwards. The distances that shorten by 0.4 Å or more, to under 3.6 Å, are 3 Ag–Al from 3.49 to 3.08 Å.", "The crystal's gap in r²SCAN is 1.90 eV, and the vacancy leaves 2.0 electrons in it, about 0.9 eV above the valence band.", "A learned potential (PET-OMat) gave DFT its first guess, and found no other low minimum by pushing the atoms around this vacancy. From the undistorted crystal, DFT reached the same energy."]}, "run_times": {"this_property": ["The learned potential PET-OMat, relaxations of a supercell with a vacancy (95 atoms, 1 defect position): 48 s on 16 vCPUs (AMD EPYC).", "r²SCAN relaxation in a fixed cell, 3 runs (2×2×2 k-mesh): from 34 s (95 atoms, 6 steps) to 40 s (95 atoms, 9 steps) on 16 vCPUs (AMD EPYC), summing to 1.8 min.", "r²SCAN single point, 6 runs (95 atoms): from 16 s (2×2×2 k-mesh) to 49 s (3×3×3 k-mesh) on 16 vCPUs (AMD EPYC), summing to 3.5 min.", "r²SCAN single point, 2 runs (8 atoms): 5 s (324 k-points) and 5 s (96 k-points) on 4 vCPUs (AMD EPYC).", "Together these used 99 vCPU-minutes.", "Its runs, timed or not, include those on the perfect crystal, but not any shared ones behind its element's energy."]}}